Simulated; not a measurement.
{"formula": "LiGaSe2", "space_group": "Pna2_1", "property": "an insulator's band gap by Slater's half-occupation idea, a semilocal stand-in for GW", "method": {"name": "the DFT-1/2 method, starting from the crystal as relaxed in r²SCAN", "program": "VASP 6.6.1; Quantum ESPRESSO 7.5 for the free atoms' tabulated potentials", "run_in": "PBEsol-1/2", "in_general": "Ferreira, Marques and Teles's method (2008) adds to PBEsol the change in an atom's potential on losing half an electron, cut off to give the widest gap. It is self-consistent, without spin–orbit coupling. Against Tran and Blaha's measured gaps (2017), ours average 0.3 eV too wide for 32 semiconductors (at worst 1.0), and too narrow for five wide-gap oxides (0.5), seven wide-gap halides (1.0), and copper(I) oxide and halides (0.9). Quantum ESPRESSO's atomic code gives that change in the potential, and VASP the levels. Our own scripts trim the change, add it to the PAW data, choose the shells and radii, and find the band edges.", "caveats": ["Its base functional and its rule for d shells were kept here partly because the alternatives overshot measured gaps further, and this crystal may have been among those compared."]}, "values": {"band_gap_in_PBEsol-1/2_in_eV": 3.25, "excess_of_the_least_direct_gap_over_the_band_gap_in_PBEsol-1/2_in_eV": 0}, "structure": {"cell": {"a": 6.878, "b": 8.278, "c": 6.591}, "sites": [["Li", "4a", 0.0875, 0.1218, 0], ["Ga", "4a", 0.0729, 0.626, 0.0032], ["Se", "4a", 0.0662, 0.6184, 0.3704], ["Se", "4a", 0.0937, 0.1346, 0.3871]], "relaxed_in": "r²SCAN", "starting_structure": "a measured one from the Crystallography Open Database"}, "notes_on_the_results": {"notes": ["Band gap in PBEsol-1/2, by VASP, on the structure that r²SCAN gave: 3.25 eV, direct, at Γ.", "In plain PBEsol, the valence top's projection on the atoms' orbitals is 92% Se p. Half an electron was taken from Se 4p.", "The radius was scanned on a coarser k-mesh, where plain PBEsol gives a gap of 2.11 eV. With Se 4p's potential cut off at 1.66, 1.94 and 2.27 Å, the gap is 3.03, 3.25 and 3.10 eV, so 1.97 Å was taken, at the peak of a curve through those.", "With the correction, the projection is 93% Se p at the valence top, and 43% Ga s, 31% Se p and 23% Se s at the conduction bottom.", "Band gap in r²SCAN itself, by our DFT code in the ground state: 2.73 eV, direct, at Γ."]}, "run_times": {"this_calculation": ["VASP, PBEsol-1/2 ground state and band-edge search, with the coarser runs that choose the correction (16 atoms, 36 k-points): 3.7 min on 16 vCPUs (AMD EPYC)."]}}